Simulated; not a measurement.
{"material": "ZnO with Be on 8.33% of the cation sites, as a (0001) film at -2% biaxial strain", "series": ["ZnO with 4 Be on cation sites, in a cell of 48 formula units, as a film: the strain changes", "ZnO with 4 X on cation sites, in a cell of 48 formula units, as a film at -2% strain: the element X changes", "ZnO with n Be on cation sites, in a cell of 48 formula units, as a film at -2% strain: the number n changes"], "method": "Plane-wave PAW DFT in our DFT code, with static nuclei, in a neutral periodic cell of 48 formula units, Zn44Be4O48. Structures were searched with the learned potential PET-MAD, which also proposed the steps, and relaxed on r²SCAN+rVV10's forces at the k-point (¼, ¼, ¼). Values in r²SCAN, PBEsol and LDA are each relaxed again in that functional, on its own lattice, and HSE06's are single points on the r²SCAN+rVV10 structures. Energies, gaps and charges are taken on four k-points that include Γ, after a search for lower electronic states, which also tries spin in the main method, and in the others if the gap is narrow. A gap is between the last filled and the first empty level there, a defect's included. The smooth cutoff is centred at 570 eV, or 510 eV in HSE06. The film is a bulk cell with no surfaces, whose plane is held at this strain from the same composition's stress-free wurtzite phase (positive is tensile). Its height is free. The cations are in one fixed quasi-random arrangement. VASP 6.6.1 repeated the r²SCAN+rVV10 points at (¼, ¼, ¼) and 600 eV. Coordinations are Hoppe's effective ones, with their weighted bond lengths. The dopants' and vacancies' sites aren't searched again in the reversed state, so it can differ in energy. Uniform reversal is a climbing elastic band on which the columns of atoms along c are held in step. The atoms are otherwise free. A barrier is its top over the starting state. That top wasn't tested for a second unstable direction, so a lower way may lie beside it. The polarisation is half the charge that a reversal moves along c, by Berry phases. Those phases, and the images' and the reversed state's energies, are at (¼, ¼, ¼). The steepest slope is the field along c at which the band's own path would run downhill throughout. Nothing is relaxed in a field, so it only estimates the intrinsic coercive field. Real films switch by nuclei and moving walls, at lower fields. The free path holds no atoms, and its barrier depends on the cell's size. It was searched with PET-MAD, on which its way between the saddles rests. The other methods have only the saddle that is highest in the main one.", "known_errors": ["The checks against measurements give mean differences, for r²SCAN+rVV10 unless another method is named. Our marks were set beforehand. A value's is in brackets, and changes between compositions or stresses have to be within 50% of their size, with 80% going the right way.", "The polarisation, against the remanent one of AlScN, AlBN, AlYN, AlGdN, GaScN and ZnMgO films: 7% off on 15 values (mark 10%); the changes are 37% off; 6 of 6 go the right way. This met our marks.", "The steepest slope of a uniform reversal's energy against its polarisation, in stress-free cells, against alloy films' coercive fields: 4.0 times as large on 9 values (mark 50%). This missed our marks. In clamped AlScN it's 6 times. Films switch by nuclei and moving walls.", "That slope's relative changes, against those of coercive fields: the changes are 39% off; 12 of 14 go the right way. This met our marks.", "Barriers have no measured values. Other dopants weren't checked, nor the effects of vacancies.", "VASP's r²SCAN+rVV10 differs by 1% on 6 barriers (of 228 meV per formula unit on average).", "In undoped crystals, on 24 barriers (of 409 meV per formula unit on average), the differences from the RPA are 3% for r²SCAN+rVV10, 4% for r²SCAN, 8% for PBEsol, 4% for LDA and 2% for HSE06.", "The free path is searched twice, the second time harder, and the lower sound one is kept. ", "Our DFT code warns that the Berry phases' mesh is coarse, but 2×2×4 k-points changed 7 polarisations by 0.2% at most.", "Another quasi-random arrangement of the dopants changed 12 uniform barriers by 4% on average, and 19 meV per formula unit at most."], "starting_state": {"r²SCAN+rVV10": {"a_A": 3.115, "c_A": 5.223, "c_over_a": 1.677, "mean_u": 0.3696, "least_and_most_buckling_of_a_column_A": [0.64, 0.81], "volume_per_cation_site_A3": 21.94, "by_element": {"Zn": {"coordination": 4.0, "bond_A": 1.951, "bader_charge_e": 1.29}, "Be": {"coordination": 4.0, "bond_A": 1.674, "bader_charge_e": 1.76}, "O": {"coordination": 3.8, "bond_A": 1.908, "bader_charge_e": -1.33}}, "mean_stress_in_the_plane_GPa": -4.9}, "gap_eV": {"r²SCAN+rVV10": 1.45, "HSE06": 2.79}}, "uniform_reversal": {"by the layered hexagonal structure": {"motion": "Each buckled layer flattens, and buckles the other way.", "barrier_meV_per_formula_unit": {"r²SCAN+rVV10": 332.5, "r²SCAN": 316.7, "PBEsol": 309.7, "LDA": 342.3, "HSE06": 329.3, "r²SCAN+rVV10 in VASP": 334.8}, "polarisation_uC_per_cm2": {"r²SCAN+rVV10": 96.8, "r²SCAN": 95.9, "PBEsol": 96.7, "LDA": 99.7}, "steepest_slope_as_a_field_there_and_back_MV_per_cm": {"r²SCAN+rVV10": [41.2, 42.3], "r²SCAN": [39.5, 40.1], "PBEsol": [39.0, 39.5], "LDA": [43.9, 44.1]}, "reversed_state's_energy_meV_per_formula_unit": {"r²SCAN+rVV10": 0.1, "r²SCAN": 0.0, "PBEsol": 0.1, "LDA": 0.1}, "r²SCAN+rVV10": {"anions'_mean_travel_against_the_cations_A": 1.362, "effective_charge_of_an_anion_over_that_travel_e": -1.95, "images": {"charge_switched_uC_per_cm2": [0.0, 1.7, 9.8, 28.2, 50.3, 73.5, 97.2, 121.1, 143.5, 165.1, 183.4, 192.0, 193.6], "energy_meV_per_formula_unit": [0.0, 6.7, 41.8, 138.9, 252.1, 319.7, 333.0, 320.2, 255.0, 141.4, 42.0, 6.2, 0.1], "largest_force_left_eV_per_A": 0.04}}, "top": {"r²SCAN+rVV10": {"a_A": 3.115, "c_A": 5.312, "c_over_a": 1.705, "mean_u": 0.4998, "least_and_most_buckling_of_a_column_A": [-0.01, 0.01], "volume_per_cation_site_A3": 22.31, "by_element": {"Zn": {"coordination": 3.4, "bond_A": 1.888, "bader_charge_e": 1.29}, "Be": {"coordination": 3.0, "bond_A": 1.52, "bader_charge_e": 1.75}, "O": {"coordination": 2.9, "bond_A": 1.808, "bader_charge_e": -1.33}}, "mean_stress_in_the_plane_GPa": -16.7}, "gap_eV": {"r²SCAN+rVV10": 1.53, "HSE06": 2.88}}}}, "lowest_free_path_found": {"search": "PET-MAD relaxed 10 paths, towards 1 reversed state. The one that was kept, by its r²SCAN+rVV10 top, began as the route by the layered hexagonal structure, taken by single columns. It has 20 high summits in PET-MAD, of which r²SCAN+rVV10 refined 1.", "barrier_meV_per_formula_unit": {"r²SCAN+rVV10": 71.1, "r²SCAN": 64.2, "PBEsol": 62.4, "LDA": 71.3, "HSE06": 57.0, "r²SCAN+rVV10 in VASP": 71.8}, "r²SCAN+rVV10": {"barrier_eV_per_cell": 3.41, "barrier_over_the_lowest_uniform_one": 0.21, "columns_at_the_top": {"under a fifth of the way": 10, "on their way": 1, "over four fifths of the way": 13}}, "top": {"r²SCAN+rVV10": {"a_A": 3.115, "c_A": 5.347, "c_over_a": 1.717, "mean_u": 0.5191, "least_and_most_buckling_of_a_column_A": [-0.83, 0.85], "volume_per_cation_site_A3": 22.46, "by_element": {"Zn": {"coordination": 3.9, "bond_A": 1.945, "bader_charge_e": 1.29}, "Be": {"coordination": 3.9, "bond_A": 1.666, "bader_charge_e": 1.76}, "O": {"coordination": 3.7, "bond_A": 1.9, "bader_charge_e": -1.33}}, "mean_stress_in_the_plane_GPa": -5.8}, "gap_eV": {"r²SCAN+rVV10": 1.4, "HSE06": 2.76}}}, "changes": {"from": "ZnO with Be on 8.33% of the cation sites, as a (0001) film at 0% biaxial strain", "the barrier to uniform reversal by the layered hexagonal structure, in meV per formula unit": {"r²SCAN+rVV10": 86.3, "r²SCAN": 77.1, "PBEsol": 69.4, "LDA": 78.5, "HSE06": 65.2, "methods_agree_on_the_sign": "yes"}, "the barrier on the lowest free path found, in meV per formula unit": {"r²SCAN+rVV10": 7.2, "r²SCAN": 6.1, "PBEsol": 5.8, "LDA": 7.0, "HSE06": 3.8, "methods_agree_on_the_sign": "yes"}, "the polarisation that reverses by the layered hexagonal structure, in μC/cm²": {"r²SCAN+rVV10": 8.9, "r²SCAN": 8.6, "PBEsol": 8.6, "LDA": 9.0, "methods_agree_on_the_sign": "yes"}}, "r²SCAN+rVV10_structure_at_the_top_by_the_layered_hexagonal_structure": {"cell_A": [[9.344, 0.0, 0.0], [0.0, 10.789, 0.0], [0.0, 0.0, 10.624]], "fractional_positions": {"Zn": "0.9972 0.9897 0.9688; 0.1557 0.2468 0.9581; 0.9901 0.1730 0.2358; 0.1635 0.4169 0.2105; 0.0099 0.9954 0.4619; 0.1822 0.2529 0.4579; 0.0030 0.1634 0.6781; 0.1819 0.4201 0.7017; 0.0034 0.5012 0.9754; 0.1537 0.7418 0.9759; 0.9957 0.6661 0.2523; 0.1661 0.9132 0.2208; 0.0111 0.5013 0.4751; 0.1851 0.7506 0.4741; 0.0072 0.6742 0.7327; 0.1830 0.9208 0.7034; 0.3265 0.9989 0.9672; 0.5053 0.2405 0.9855; 0.3321 0.1536 0.2135; 0.4950 0.4278 0.2144; 0.4869 0.2548 0.4325; 0.3460 0.1804 0.7195; 0.3410 0.4889 0.9600; 0.4894 0.7488 0.9401; 0.3462 0.6690 0.2185; 0.5074 0.9044 0.1910; 0.4919 0.7593 0.5124; 0.3355 0.6481 0.7172; 0.5047 0.9284 0.7447; 0.6823 0.0046 0.9695; 0.8325 0.2497 0.9119; 0.6750 0.1697 0.2098; 0.8208 0.4259 0.2165; 0.6504 0.0008 0.4554; 0.8305 0.2612 0.4732; 0.6590 0.1743 0.6806; 0.8321 0.4279 0.6994; 0.6668 0.4929 0.9564; 0.8168 0.7387 0.0154; 0.8276 0.9084 0.2434; 0.6397 0.5040 0.4877; 0.8305 0.7496 0.4802; 0.6719 0.6638 0.7356; 0.8305 0.9159 0.7234", "Be": "0.3348 0.9984 0.4643; 0.5029 0.4162 0.7208; 0.3361 0.5007 0.4629; 0.6649 0.6649 0.2323", "O": "0.0013 0.9999 0.2463; 0.1691 0.2501 0.2452; 0.9977 0.1734 0.4524; 0.1983 0.4282 0.4842; 0.0003 0.9926 0.6843; 0.1735 0.2484 0.6704; 0.9912 0.1579 0.9612; 0.1617 0.4137 0.9283; 0.9963 0.4888 0.2664; 0.1786 0.7481 0.2642; 0.0028 0.6764 0.4467; 0.1952 0.9291 0.4927; 0.0101 0.5095 0.6838; 0.1763 0.7476 0.6856; 0.9971 0.6595 0.0382; 0.1601 0.9048 0.9311; 0.3327 0.9851 0.1667; 0.5010 0.2512 0.2298; 0.3355 0.1369 0.4353; 0.4722 0.4309 0.4233; 0.3368 0.0169 0.7646; 0.4998 0.2804 0.6877; 0.3261 0.1723 0.9977; 0.5105 0.4086 0.0105; 0.3206 0.5069 0.1685; 0.5260 0.7368 0.2285; 0.3442 0.6384 0.4944; 0.4705 0.9222 0.4623; 0.3640 0.4805 0.7562; 0.4960 0.7572 0.7235; 0.3212 0.6621 0.9417; 0.5102 0.9170 0.9730; 0.6566 0.0052 0.2478; 0.8336 0.2609 0.1699; 0.6591 0.1761 0.4800; 0.8230 0.4307 0.4945; 0.6675 0.9989 0.6770; 0.8381 0.2516 0.7149; 0.6569 0.1617 0.9103; 0.8407 0.4229 0.9213; 0.6632 0.5249 0.2309; 0.8069 0.7337 0.2197; 0.6659 0.6726 0.5270; 0.8297 0.9174 0.4418; 0.6411 0.4893 0.7121; 0.8424 0.7537 0.7756; 0.6602 0.6623 0.9399; 0.8328 0.9126 0.0249"}}, "run_times": ["one route's r²SCAN+rVV10 relaxations and elastic bands in our DFT code, with starts and steps from PET-MAD (96 atoms): 675 s on 8 vCPUs (AMD EPYC 9755).", "a search for paths with PET-MAD, and its r²SCAN+rVV10 saddles in our DFT code, 2 runs (96 atoms): 2,084 to 4,542 s each on 16 vCPUs (Intel Xeon 6975P-C).", "r²SCAN+rVV10 single points in our DFT code, with a search for lower electronic states and Bader charges (96 atoms): 423 s on 8 vCPUs (AMD EPYC 9755).", "the phases, bands and saddle relaxed again in r²SCAN, in our DFT code, with steps from PET-MAD (96 atoms): 567 s on 8 vCPUs (AMD EPYC 9755).", "r²SCAN single points in our DFT code, with a search for lower electronic states (96 atoms): 108 s on 8 vCPUs (AMD EPYC 9755).", "the phases, bands and saddle relaxed again in PBEsol, in our DFT code, with steps from PET-MAD (96 atoms): 502 s on 8 vCPUs (AMD EPYC 9755).", "PBEsol single points in our DFT code, with a search for lower electronic states (96 atoms): 65 s on 8 vCPUs (AMD EPYC 9755).", "the phases, bands and saddle relaxed again in LDA, in our DFT code, with steps from PET-MAD (96 atoms): 576 s on 8 vCPUs (AMD EPYC 9755).", "LDA single points in our DFT code, with a search for lower electronic states (96 atoms): 92 s on 8 vCPUs (AMD EPYC 9755).", "HSE06 single points in our DFT code, with a search for lower electronic states (96 atoms): 28 s on one H100.", "r²SCAN+rVV10 single points in our DFT code, with a search for lower electronic states and Berry phases (96 atoms): 194 s on 8 vCPUs (AMD EPYC 9755).", "r²SCAN single points in our DFT code, with a search for lower electronic states and Berry phases (96 atoms): 203 s on 8 vCPUs (AMD EPYC 9755).", "PBEsol single points in our DFT code, with a search for lower electronic states and Berry phases (96 atoms): 139 s on 8 vCPUs (AMD EPYC 9755).", "LDA single points in our DFT code, with a search for lower electronic states and Berry phases (96 atoms): 123 s on 8 vCPUs (AMD EPYC 9755)."]}